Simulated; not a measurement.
{"property": "charge levels of a point defect", "host": "bulk 2H-WS₂", "formula": "WS2", "space_group": "P6_3/mmc", "defect": "Cl on a site of S", "symbol": "Cl_S", "method": "The defects' values and the gaps are calculated by DFT, and not measured. The main ones are the hybrid HSE06's, with r²SCAN's beside them where those were obtained. The program is the DFT code, a plane-wave PAW code, at 420 eV, with one mean-value k-point in each supercell. In every functional the cell is held at the measured lattice, and the host's sites and the distances between them are r²SCAN's. At each charge r²SCAN relaxed many starts in the small cell (sites, bonds made or broken, spins and random moves), and the best of those in the main cell. HSE06 then relaxed the best few at the charges that might be stable, with further starts where a carrier might settle on one atom. Charged cells have Kumagai and Oba's correction (Phys. Rev. B 89, 195205), by our own code, with the static permittivity. Band edges are the perfect crystal's in the same functional, a hybrid's from a coarse mesh plus r²SCAN's change to a fine one, and they aren't shifted to the measured gap. As a check of the size, r²SCAN's lowest structures were relaxed again in the large cell. There is no spin–orbit coupling, dispersion term or vibrational energy. Each run's spin is collinear and fixed. Open shells with no net spin were tried only on dangling bonds in a covalent crystal, or where some moments had turned over by themselves. Holes on separate anions were mostly tried only with parallel spins, so their net spin is undecided.", "known_error": "Against 60 measured levels of pairs, most of them in Si and none a deep one in an oxide, this method's HSE06 missed by 0.09 eV on average and by at most 0.42, so close levels or spins may be in the wrong order, and 14 of the 60 came out metastable or at or beyond a band's edge. Against 18 measured binding energies HSE06 missed by 0.21 eV on average and by at most 0.74, nearly always binding too strongly. Other functionals' values weren't checked against measurements. Levels in wide-gap oxides and nitrides are probably less sure, since they move with the share of exact exchange. The large cell moved about 95% of r²SCAN's levels and bindings by 0.09 eV or less, though it tends to move a layered host's further. Searching 61 defects again, with three times the random moves, found a lower state in HSE06 for 5 of them, by 0.2 to 0.5 eV, and at 7 of 183 stable charges.", "definitions": "Each charge has the lowest sites, shape and spin that were found for it, so a level may join states on unlike sites. Levels are thermodynamic. Stable charges, structures and unlabelled values are HSE06's. A level at or just beyond an edge is of a localised state, and may lie inside the real gap, above all where HSE06's is too narrow. Another functional's values are for the same charges, from its own valence band, and may lie outside its own gap. They're left out where no such state was obtained in it, or its lowest isn't counted. A state isn't counted if a carrier has over 30% of its weight spread on the far half of the atoms, so shallow, hydrogen-like levels are missing, and such a donor or acceptor shows as charged across the gap. Nor is one in which the host breaks down at an extreme charge, by joining its anions with more holes than the parts bring or by further atoms leaving their sites, though most that have a milder charge's shape do count, as do most pairs with v_O at +2. Such states weren't searched in full. A state's energy is its cell's less the perfect cell's, with its electrons exchanged at the valence band's top and no reservoir for its atoms. Its nearest atoms are in Å from its middle. An atom's moment is the spin in its share of the cell, which can be a neighbour's dangling bond's. A small v is a vacancy.", "notes_with_values_in_HSE06_unless_they_name_another_method": [], "band_gap_eV": {"HSE06": 1.51, "r2SCAN": 1.09}, "stable_charges_in_HSE06": [1, 0], "charge_transition_levels": [{"transition": "(+1/0)", "above_valence_band_eV": {"HSE06": 1.12, "r2SCAN": 0.89, "r2SCAN_in_the_large_cell": 0.92}, "below_conduction_band_in_HSE06_eV": 0.39}], "levels_at_or_just_beyond_an_edge_in_HSE06": [{"transition": "(0/-1)", "above_valence_band_eV": {"HSE06": 1.56}, "below_conduction_band_in_HSE06_eV": -0.05}], "states": [{"method": "HSE06", "charge": 1, "stable_for_fermi_levels_eV": [0.0, 1.12], "net_spin_μB": 0, "structure": "One Cl lies on a 3-fold site of S, with 3 W at 2.45 Å and 1 S at 3.13 Å.", "energy_eV": {"HSE06": -176.805}, "of_which_Kumagai_Oba_correction_eV": 0.16, "nearest_atoms": ["Cl 0.00 0.00 0.00", "W 0.00 1.84 -1.61", "W -1.60 -0.92 -1.61", "W 1.60 -0.92 -1.61", "S 0.00 0.00 -3.13", "S -1.58 2.74 -0.06", "S 1.58 -2.74 -0.06", "S -3.16 0.00 -0.06", "S 1.58 2.74 -0.06", "S 3.17 0.00 -0.06", "S -1.58 -2.74 -0.06"]}, {"method": "HSE06", "charge": 0, "stable_for_fermi_levels_eV": [1.12, 1.51], "net_spin_μB": 1, "structure": "One Cl lies on a 3-fold site of S, with 3 W at 2.46 to 2.80 Å and 2 S at 3.03 Å. Its largest moments, in μB, are 0.62 on W and 0.11 on Cl.", "energy_eV": {"HSE06": -175.689}, "of_which_Kumagai_Oba_correction_eV": 0, "nearest_atoms": ["Cl 0.00 0.00 0.00", "W 1.58 -0.74 -1.73", "W -1.58 -0.74 -1.73", "W 0.00 2.08 -1.87", "S -1.59 -2.57 -0.20", "S 1.59 -2.57 -0.20", "S -3.16 0.20 -0.20", "S 3.16 0.20 -0.20", "S 0.00 0.18 -3.27", "S -1.55 2.91 -0.24", "S 1.55 2.91 -0.24", "S 1.58 -0.73 2.85", "S -1.58 -0.73 2.85"]}, {"method": "HSE06", "charge": -1, "stable_for_fermi_levels_eV": null, "net_spin_μB": 0, "structure": "One Cl lies 0.53 Å from a 3-fold site of S, with 3 W at 2.49 to 3.08 Å and 6 S at 2.91 to 3.19 Å.", "energy_eV": {"HSE06": -174.133}, "of_which_Kumagai_Oba_correction_eV": 0.146}], "search": {"charges_tried": [-3, -2, -1, 0, 1, 2, 3], "r2SCAN_relaxations_in_the_small_cell": 306, "r2SCAN_relaxations_in_the_main_cell": 22, "HSE06_relaxations": 4}, "host_crystal": {"lattice": "measured (Schutte et al., Journal of Solid State Chemistry, 1987, doi:10.1016/0022-4596(87)90057-0), with the atoms relaxed in r²SCAN", "primitive_cell_Å": ["3.1530 0.0000 0.0000", "-1.5765 2.7306 0.0000", "0.0000 0.0000 12.3230"], "atoms_Å": ["W 0.0000 1.8204 3.0808", "W 1.5765 0.9102 9.2423", "S 0.0000 1.8204 7.6779", "S 1.5765 0.9102 4.6451", "S 1.5765 0.9102 1.5164", "S 0.0000 1.8204 10.8066"], "static_permittivity_in_r2SCAN_xx_yy_zz": [13.4, 13.4, 5.8], "supercells": {"small": {"atoms": 72, "nearest_image_Å": 10.9}, "main": {"atoms": 120, "nearest_image_Å": 12.6, "matrix": [[0, -4, 0], [1, 0, 1], [-5, -3, 0]], "k_point": [0.23, 0.27, 0.25]}, "large": {"atoms": 240, "nearest_image_Å": 17.6}}}, "run_times": ["search of many r²SCAN relaxations, four at a time, in the small cell, 7 runs (72 atoms): 405 to 1,828 s each on 16 vCPUs (AMD EPYC).", "r²SCAN relaxation, in the main cell, 23 runs: 48 to 317 s each on 8 vCPUs (AMD EPYC).", "HSE06 band edges, in the primitive cell (6 atoms): 13 s on 32 vCPUs (AMD EPYC).", "r²SCAN band edges, in the primitive cell, 2 runs (6 atoms): 6 to 11 s each on 32 vCPUs (AMD EPYC).", "HSE06 relaxation, in the main cell, 5 runs: 6 to 13 s each on one H100.", "r²SCAN relaxation, in the large cell, 4 runs: 4 to 9 s each on one H100."]}